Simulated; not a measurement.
{"formula": "Ca2CeMoO6", "space_group": "P2_1/c", "property": "magnetic ground state among collinear orders", "method": {"name": "r²SCAN+U (U = 1 eV on Ce and 2.7 eV on Mo)", "program": "dft", "known_error": "On oxides and halides of Ce and uranium we have tested it on only two measured magnets, which are too few to give its error."}, "notes": ["The moments are spins alone, and a site's is that within a sphere whose radius is about 0.4 of its atom's shortest bond. That holds only a third to three quarters of a 4d or 5d ion's spin.", "The gap in r²SCAN+U may be too narrow, but a U on Mo or W can also open a gap in a crystal that is really a metal."], "caution": "Some of these results are doubtful; see the notes after them.", "structure": {"cell": {"a": 5.637, "b": 5.853, "c": 9.88, "beta": 124.82}, "sites": [["Ca", "4e", 0.228, 0.0545, 0.7468], ["Ce", "2a", 0, 0, 0], ["Mo", "2d", 0.5, 0, 0.5], ["O", "4e", 0.1415, 0.1944, 0.4395], ["O", "4e", 0.2525, 0.7155, 0.4318], ["O", "4e", 0.3845, 0.0516, 0.2669]], "relaxed_in": "r²SCAN+U (U = 1 eV on Ce and 2.7 eV on Mo)", "starting_structure": "a calculated one from the Alexandria database"}, "values": {"magnetic_order": "ferromagnetic", "kind_of_order_is_decided_in_this_method": true, "net_moment_μB_per_formula_unit": 2.0, "magnetisation_T": 0.17, "site_moments_μB": {"Ce": 0.12, "Mo": 1.09}, "list_of_orders": [{"order": "parallel spins", "energy_meV_per_magnetic_atom": 0}, {"order": "spins opposed in all of the Mo–Mo pairs at 5.64 Å, half at 5.74 Å and all at 5.85 Å", "energy_meV_per_magnetic_atom": 1.3}, {"order": "spins opposed in all of the Mo–Mo pairs at 5.64 Å, half at 5.74 Å and half at 5.85 Å", "energy_meV_per_magnetic_atom": 3.0}, {"order": "spins opposed in none of the Mo–Mo pairs at 5.64 Å, half at 5.74 Å and none at 5.85 Å", "energy_meV_per_magnetic_atom": 3.5}]}, "ground_state": {"method": "r²SCAN+U", "program": "dft", "energy_above_hull_meV_per_atom": 63}, "notes_on_the_results": {"notes": ["By their coarse meshes of k-points, the list's energies can be several meV off.", "This is the lowest state found from ten collinear starts. The list's distances and energies, per Mo, are from rougher runs with fewer k-points, on the structure relaxed from parallel spins. With the full k-points, and relaxed only where that promised a gain, the best other state lies 1.3 meV per Mo higher. The list leaves out further states, from +4.4 up.", "The electrons with a U may settle in several states, and this is the lowest that a search found in this cell."]}}